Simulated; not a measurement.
{"formula": "TlNb(AsO4)2", "space_group": "P-3m1", "property": "spin–orbit splittings at the band edges", "method": {"name": "r²SCAN with spin–orbit coupling", "program": "dft", "known_error": "In our tests on 11 semiconductors with no atom heavier than tellurium, r²SCAN's split-off energies were typically 5% under the measured ones (in Carrier and Wei, arXiv:cond-mat/0403409), while its gaps are usually too narrow, and its spin splittings have had only one test against measurement (Sakano et al., arXiv:1205.3005)."}, "notes": ["The bands, and so the gap, were made self-consistent with spin–orbit coupling, with no atom moved.", "The crystal has an inversion, which with time reversal keeps every level twofold, so no band's spins are split.", "The remaining notes are on the crystal's structure and ground state.", "In a wide-gap oxide of Ti, V, Nb, Ta, Mo or W, the gap in r²SCAN is typically 0 to 15% below the measured edge of absorption, by our tests."], "values": {"r²SCAN_gap_without_the_coupling_eV": 3.01, "r²SCAN_gap_with_the_coupling_eV": 3.0, "valence_top_at": "L", "conduction_bottom_at": "A", "valence_spin_splitting_meV": 0, "valence_spin_splitting_coefficient_α_eV_Å": 0, "conduction_spin_splitting_meV": 0, "conduction_spin_splitting_coefficient_α_eV_Å": 0}, "structure": {"cell": {"a": 5.431, "c": 7.982}, "sites": [["Tl", "1a", 0, 0, 0], ["Nb", "1b", 0, 0, 0.5], ["As", "2d", "1/3", "2/3", 0.2698], ["O", "2d", "1/3", "2/3", 0.0663], ["O", "6i", 0.1675, 0.8325, 0.3547]], "relaxed_in": "r²SCAN", "starting_structure": "a calculated one from the Alexandria database"}, "ground_state": {"method": "r²SCAN", "program": "dft", "energy_above_hull_meV_per_atom": 38, "magnetic_order": "none"}, "notes_on_the_results": {"notes": ["Without the coupling, neither edge is a threefold level that lies clear of the other bands, so no split-off energy is given."]}, "run_times": {"this_property": ["r²SCAN+SOC single point with band energies (12 atoms, 75 k-points, with a search for the band edges over many further k-points): 8 s on 16 vCPUs (Intel Xeon)."]}}